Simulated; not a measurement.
{"defect": "a dangling bond on Ge, backed by three Ge", "passivant": "Cl", "place": "0.4 Å into the Ge from interface 1, the upper (001) face of Ge under HfO₂", "stack": "HfO₂ on Ge(001)", "series": ["one dangling bond's passivants (at H94, a dangling bond on Ge, backed by three Ge) in a stack of HfO₂ on Ge(001), by the passivant", "Cl on the dangling bonds in a stack of HfO₂ on Ge(001)"], "model": "The clean cell has 215 atoms and is 11.4 × 11.4 Å in the plane. It repeats 15 Å of Ge and 13 Å of amorphous HfO₂, with no vacuum. The cell is a periodic stack of 15 Å of Ge(001), at its own r²SCAN lattice in the plane, and 13 Å of amorphous HfO₂, of about 10.0 g/cm³. The channel's two faces have 24 Ge–O and 4 Ge–H bonds, and 2 Ge–Ge between their own atoms. The film has just enough oxygen to close every shell. The learned potentials NEP89 and PET-MAD melted the film and cooled it over about 160 ps, with restraints that kept the faces' chosen bonds, the layers and a small dipole, and kept it from crystallising. It was chosen from several such quenches for a clean gap and a weak field in the channel, in r²SCAN. r²SCAN made and undid 12 defects in it, to let it settle, and relaxed its atoms and its period. A real interface has many local structures, and this is only one model.", "method": "Plane-wave PAW DFT in our DFT code, with waves that fade out about a cutoff of 510 eV and end at 561, the one k-point (¼, ¼, ¼) and 0.01 eV of Gaussian smearing. The meta-GGA r²SCAN and the screened hybrid HSE06 each relaxed all the atoms, at a fixed lattice. The learned potential PET-MAD, which knows no charge, relaxed 10 starts of the bare defect and 40 with the passivant, and proposed their forms. Rough neutral single points, and then the relaxed states' orbitals, suggested which charges could be stable with the Fermi level between about -1.6 and 2.5 eV on HSE06's scale below. No charge past ±4 was tried, nor past ±2 in a cell that differs from the clean one only by an O atom or an added H. r²SCAN relaxed the likeliest forms, and any that were built by rule, with the charge +1, 0 or −1 when bare and +2, +1 or 0 with the passivant. In each charge that the passivated one held, it also relaxed any new form among the lowest two that another learned potential found from those forms and 32 or more distortions. For the passivated defect that search had two rounds, whose starts and forms are counted together, repeats included. The second had more and other distortions, and handed up to twice as many forms to r²SCAN. In the end each charge's Gaussian was moved across the layers from the defect's centre, by its fitted dipole over that charge and by 4 Å at most. The dipole was fitted again there, and that correction is the one used unless it gave a lower energy. The forms were then ranked again. HSE06 relaxed the lowest of them, and further starts. Each charge's lowest state was then solved again with a free spin and a search for lower electronic states. A charge counts only if it stays at the defect, and its periodic images are removed by this study's own solution of Komsa and Pasquarello's model for layered dielectrics. The single points are only of the charges that HSE06 holds. So small a cell can't show a shallow level. A layer's band edges are calculated apart, in the same functional on a k-mesh, and lined up by the potential at its inner atoms. They are the bulk material's, and lack a thin layer's confinement, though a monolayer's are those of the lone sheet. A crystal's have r²SCAN's shift from spin–orbit coupling, which nothing else has, and a glass's lie in the tails of its bands. No energy has vibrations or temperature.", "known_errors": "Against 10 measured activation energies of H₂'s reaction with dangling bonds and of the H's loss, with zero-point terms, HSE06 was 0.35 eV off on average (16% of their size). That missed our marks, but beat predicting no change between like cases. The others' mean misses were: HISS 0.36 eV (17%), r²SCAN 0.39 eV (18%). At the Si and Ge of a channel, its barriers counted from H₂ in the gas were on average 0.33 eV too low (21%), and its energies to free an H atom 0.48 eV too high (18%). Some of the measured barriers count from H₂ dissolved in the oxide, which could move that first error by 0.1 eV (6%) either way. Those are all in Si, SiGe, SiC or SiO₂, and no other material's, passivant's or step's energy was checked. r²SCAN's anharmonic X–H stretches were on average 2.6% from 12 measured ones, some of them on free surfaces. That failed our check, as it did no better between like cases than predicting no change. Against 10 measured levels of dangling bonds at Si and SiC under SiO₂, HSE06 was 0.58 eV off on average (28% of the gap). That failed our check, as it did no better between like cases than predicting no change. On Si its +1/0 levels were on average 0.31 eV too low (28%), and its 0/−1 levels 0.13 eV too high (12%). On SiC those of a C adatom over a second-layer C, which may not be the measured centre, were 2.01 eV too high (62%). Against 46 measured levels of main-group defects in bulk crystals, placed in the middle of such stacks' channels, HSE06 gave a value for 43, and was 0.13 eV off on average (7% of the gap). That missed our marks, but beat predicting no change between like cases. Against 24 measured levels of transition metals placed likewise, HSE06 was 0.18 eV off on average (13% of the gap). That passed our check. Against 9 measured levels in insulators, which are less surely assigned, HSE06 gave a value for 7, and was 0.54 eV off on average (8% of the insulator's calculated gap), mostly too low. That missed our marks, but beat predicting no change between like cases. Against 36 measured valence offsets at insulators, HSE06 was 0.73 eV off on average (36% of their size), mostly too low. That missed our marks, but beat predicting no change between like cases. HSE06's isotropic hyperfine couplings were a median of 22% from 9 measured ones. That missed our marks, but beat predicting no change between like cases. This stack's HSE06 barrier for holes from Ge into amorphous HfO₂, as a mean over its interfaces, is 0.86 eV (32%) under the median of 6 laboratories' measurements, which span 0.6 eV. This stack's HSE06 barrier for electrons from Ge into amorphous HfO₂, as a mean over its interfaces, is 1.05 eV (53%) over the median of 3 laboratories' measurements. A 4×4 k-mesh moved r²SCAN's formation energies of seven defects by up to 0.03 eV (about 1%) in a stack on Si that is 12 Å wide, and a Si vacancy's by 0.18 eV (about 5%) in one of 11 Å. The search for forms had one round unless the method says two, and it can miss a lower one, above all in a glass. After one round, a harder search put some charge over 0.1 eV lower in r²SCAN in 18 of 70 random defects, by 0.55 eV on average (19% of those formation energies) and up to 1.3. After two, a third round did so in 8 of 50 others, by 0.47 eV on average (23% of those formation energies) and up to 1.0. A state with fewer than two unpaired electrons had our DFT code's light search for lower electronic states, and its standard one lowered none of 180 such states. In 139 defects, VASP's r²SCAN levels on the same structures differed by 0.02 eV on average (0.8% of the first layer's HSE06 gap). In 73 cases drawn at random, a wider search from another seed found a passivated form over 0.1 eV lower in r²SCAN for 21, by up to 3.44 eV (74% of its binding energy). In 69 cases, VASP's r²SCAN binding energy on the same structures differed by 0.03 eV on average (0.5%).", "notes": ["The stack was built round an H atom at this site, so a larger passivant may have less room than one that was there as the insulator grew.", "In each charge the search preferred forms in which the passivant stays as a cap on that atom. One with other bonds can be lower.", "In HSE06 the passivant isn't only a cap, as it also bonds to other atoms: in charge +2, Hf197, Hf203 and Hf205. Such a charge's energies aren't those of one bond.", "At a level outside the gap of Ge, one of the two charges would in time give its carrier to those bands. It stays at the defect here, since this thin cell's gap is wider or its own atoms hold it.", "Bare: In r²SCAN charge +1 lies 0.96 eV lower, by its relaxation alone, once the defect has moved to a site nearby, which isn't counted here.", "Bare: In charge −1 the atoms ended in different forms in HSE06 and r²SCAN, so part of their difference is one of structure.", "With the passivant: The defect may have further levels in its own layer's wider gap, since a charge whose orbital lies in the bands of Ge can't be kept on it here."], "conventions": "Edges, levels and orbitals count from each functional's own valence edge of Ge, where that layer comes nearest to the bare defect. A built-in field makes that edge vary with depth, which moves any energy that changes the charge. A binding energy is what it takes to remove the passivant, and a reaction energy is negative where passivation gives energy off. An energy at an edge or at mid-gap has the Fermi level there in Ge, and each defect in its lowest held charge. Atoms keep their numbers in the clean stack, added ones follow those, and z runs across the layers. Each near atom is at its periodic image nearest the defect, so a bond may cross the cell's edge. An IAO charge is an atom's charge in our DFT code's intrinsic atomic orbitals.", "band_edges_eV": {"HSE06": {"Ge": {"valence": 0.0, "conduction": 0.67}, "amorphous HfO₂": {"valence": -1.88, "conduction": 3.67}}, "HISS": {"Ge": {"valence": 0.0, "conduction": 0.93}, "amorphous HfO₂": {"valence": -2.2, "conduction": 4.16}}, "TASK": {"Ge": {"valence": 0.0, "conduction": 0.73}, "amorphous HfO₂": {"valence": -1.46, "conduction": 3.86}}, "r²SCAN": {"Ge": {"valence": 0.0, "conduction": 0.26}, "amorphous HfO₂": {"valence": -1.35, "conduction": 3.1}}, "G₀W₀ from HSE06, in the bulk crystal, on HSE06's scale, with no like correction to the defect's levels": {"known_error": "G₀W₀'s edges aren't shown to be better than the hybrids'.", "Ge": {"valence": -0.51, "conduction": 0.27}}}, "binding_energy_eV": {"against a free Cl atom": {"with both in charge 0": {"HSE06": 1.87, "HISS": 1.95, "r²SCAN": 2.06}, "at the valence edge": {"HSE06": 1.87, "HISS": 1.95, "r²SCAN": 2.01}, "at mid-gap": {"HSE06": 1.65, "HISS": 1.88, "r²SCAN": 1.88}, "at the conduction edge": {"HSE06": 1.32, "HISS": 1.41, "r²SCAN": 1.75}}}, "reaction_energy_at_mid-gap_eV": {"exchanging atoms with Cl₂ molecules": {"HSE06": -0.35, "HISS": -0.67, "r²SCAN": -0.58}, "from HCl, giving off 1/2 H₂": {"HSE06": 0.63, "HISS": 0.35, "r²SCAN": 0.39}}, "effect on the gap of Ge": {"bare, it has a deep level in the gap; with the passivant, it is neutral across the gap": ["HSE06", "HISS", "TASK"], "bare, it has the charge −1 across the gap, as a fixed charge or an ionised acceptor; with the passivant, it is neutral across the gap": ["r²SCAN"]}, "lowest_held_charges_as_the_Fermi_level_rises_through_that_gap": {"bare": {"HSE06": ["0", "−1"], "HISS": ["0", "−1"], "TASK": ["0", "−1"], "r²SCAN": ["−1"]}, "passivated": {"HSE06": ["0"], "HISS": ["0"], "TASK": ["0"], "r²SCAN": ["0"]}}, "charge_transition_levels_eV": {"bare": {"+1/0": {"HSE06": -0.27, "HISS": -0.1, "TASK": -0.35, "r²SCAN": -0.53}, "0/−1": {"HSE06": 0.12, "HISS": 0.39, "TASK": 0.11, "r²SCAN": -0.05}}}, "agreement_of_the_functionals": {"spread_of_the_binding_energy_at_mid-gap": "0.23 eV, or 14% of HSE06's binding energy", "all_give_the_reaction_with_the_elements_one_sign": true}, "bare_at_mid-gap_in_HSE06": [{"charge": "−1", "net_spin_moment_mu_B": 0, "atoms": [{"atom": "Ge83", "bonds_angstrom": {"Ge80": 2.498, "Ge73": 2.507, "Ge86": 2.54}, "bond_angles_degrees": [94.1, 97.2, 98.4], "iao_charge": -0.04, "iao_charge_in_the_clean_stack": 0.07}, {"atom": "O111", "bonds_angstrom": {"Hf129": 1.991, "Hf142": 2.054}, "bond_angles_degrees": [159.3], "iao_charge": -0.79, "iao_charge_in_the_clean_stack": -0.79}, {"atom": "Hf160", "bonds_angstrom": {"O176": 1.996, "O183": 2.012, "O208": 2.033, "O156": 2.069, "O207": 2.27, "O184": 2.302}, "iao_charge": 1.55, "iao_charge_in_the_clean_stack": 1.55}, {"atom": "Hf119", "bonds_angstrom": {"O159": 2.016, "O195": 2.026, "O204": 2.064, "O148": 2.119, "O151": 2.234, "O190": 2.252}, "iao_charge": 1.55, "iao_charge_in_the_clean_stack": 1.56}, {"atom": "O125", "bonds_angstrom": {"Hf122": 2.066, "Hf153": 2.153, "Hf166": 2.346, "Hf202": 2.774}, "bond_angles_degrees": [81.3, 84.4, 100.4, 105.4, 124.0, 154.2], "iao_charge": -0.79, "iao_charge_in_the_clean_stack": -0.79}, {"atom": "O192", "bonds_angstrom": {"Hf153": 1.925, "Hf123": 1.997}, "bond_angles_degrees": [130.5], "iao_charge": -0.74, "iao_charge_in_the_clean_stack": -0.8}, {"atom": "Hf153", "bonds_angstrom": {"O192": 1.925, "O156": 2.096, "O178": 2.147, "O125": 2.153, "O173": 2.235, "O204": 2.43, "O158": 2.447}, "iao_charge": 1.54, "iao_charge_in_the_clean_stack": 1.56}, {"atom": "O198", "bonds_angstrom": {"Hf189": 2.018, "Hf202": 2.036, "Hf131": 2.276}, "bond_angles_degrees": [92.4, 104.3, 146.7], "iao_charge": -0.76, "iao_charge_in_the_clean_stack": -0.77}], "new_bonds_angstrom": {"O103–Hf199": 2.64, "Hf119–O148": 2.12, "Hf131–O198": 2.28}, "broken_bonds_angstrom": {"O111–Hf160": 3.09, "Hf119–O125": 2.98, "Hf119–O192": 3.19, "Hf153–O198": 2.97, "O176–Hf199": 2.97}, "largest_move_of_a_host_atom_angstrom": {"within 5 Å": 0.49, "beyond": 0.71}, "included_correction_for_periodic_images_eV": 0.05}], "passivated_in_HSE06": [{"charge": "+2", "net_spin_moment_mu_B": 0, "atoms": [{"atom": "Cl216", "bonds_angstrom": {"Ge83": 2.232, "Hf203": 3.017, "Hf205": 3.094, "Hf197": 3.152}, "bond_angles_degrees": [71.9, 76.4, 80.5, 103.1, 116.0, 171.8], "iao_charge": -0.2}, {"atom": "Ge83", "bonds_angstrom": {"Cl216": 2.232, "Ge73": 2.431, "Ge80": 2.444, "Ge86": 2.494}, "bond_angles_degrees": [95.4, 97.7, 110.5, 112.2, 115.0, 123.9], "iao_charge": 0.23, "iao_charge_in_the_clean_stack": 0.07}, {"atom": "Hf119", "bonds_angstrom": {"O192": 1.99, "O195": 2.014, "O151": 2.02, "O159": 2.021, "O204": 2.094}, "iao_charge": 1.54, "iao_charge_in_the_clean_stack": 1.56}, {"atom": "O125", "bonds_angstrom": {"Hf153": 2.098, "Hf122": 2.126, "Hf202": 2.245, "Hf166": 2.596}, "bond_angles_degrees": [88.0, 89.1, 94.6, 101.9, 137.9, 160.3], "iao_charge": -0.78, "iao_charge_in_the_clean_stack": -0.79}, {"atom": "O190", "bonds_angstrom": {"Hf177": 2.07, "Hf166": 2.088, "Hf134": 2.128}, "bond_angles_degrees": [107.1, 112.0, 128.4], "iao_charge": -0.78, "iao_charge_in_the_clean_stack": -0.81}, {"atom": "Hf128", "bonds_angstrom": {"O195": 2.01, "O200": 2.037, "O133": 2.123, "O165": 2.123, "O171": 2.188, "O118": 2.21, "O201": 2.428}, "iao_charge": 1.56, "iao_charge_in_the_clean_stack": 1.59}, {"atom": "O196", "bonds_angstrom": {"Hf145": 2.099, "Hf188": 2.141, "Hf126": 2.145}, "bond_angles_degrees": [98.0, 106.6, 155.0], "iao_charge": -0.8, "iao_charge_in_the_clean_stack": -0.8}, {"atom": "O150", "bonds_angstrom": {"O174": 1.432, "Hf131": 2.145, "Hf205": 2.218}, "bond_angles_degrees": [66.3, 122.7, 162.2], "iao_charge": -0.42, "iao_charge_in_the_clean_stack": -0.8}], "new_bonds_angstrom": {"Ge83–Cl216": 2.23, "O116–Hf188": 2.65, "O125–Hf202": 2.25, "Hf131–O198": 2.19, "O150–O174": 1.43, "Hf197–Cl216": 3.15, "Hf203–Cl216": 3.02, "Hf205–Cl216": 3.09}, "broken_bonds_angstrom": {"Hf119–O125": 3.07, "Hf119–O190": 3.31, "Hf128–O196": 3.02, "O150–Hf202": 3.43, "O151–Hf177": 3.03, "Hf153–O198": 3.18, "O174–Hf203": 2.84}, "largest_move_of_a_host_atom_angstrom": {"within 5 Å": 1.16, "beyond": 0.71}, "included_correction_for_periodic_images_eV": 0.13}, {"charge": "0", "net_spin_moment_mu_B": 0, "atoms": [{"atom": "Cl216", "bonds_angstrom": {"Ge83": 2.198}, "iao_charge": -0.23}, {"atom": "Ge83", "bonds_angstrom": {"Cl216": 2.198, "Ge73": 2.434, "Ge80": 2.469, "Ge86": 2.473}, "bond_angles_degrees": [85.1, 88.4, 112.2, 112.6, 115.3, 140.7], "iao_charge": 0.24, "iao_charge_in_the_clean_stack": 0.07}], "new_bonds_angstrom": {"Ge83–Cl216": 2.2}, "largest_move_of_a_host_atom_angstrom": {"within 5 Å": 0.39, "beyond": 0.13}, "included_correction_for_periodic_images_eV": 0.0, "near_atoms_angstrom": {"Ge83": [-0.36, 0.48, -0.92], "Cl216": [0.36, -0.48, 0.92], "Ge86": [-2.19, -1.17, -0.82], "Ge73": [1.66, -0.28, -2.03], "O97": [-2.68, -1.3, 0.86], "O174": [0.6, 1.4, 2.9], "O120": [-2.55, 1.62, 1.48], "Ge80": [-1.12, 2.68, -1.75], "Ge82": [2.92, -1.81, -0.53], "O89": [1.88, -3.11, 0.27], "Ge78": [-1.01, -3.06, -1.82], "O181": [3.33, 1.3, 1.19], "Ge65": [0.34, -1.75, -3.45], "O146": [-0.57, -0.86, 3.83], "O211": [2.57, -1.02, 2.98], "O93": [3.79, -1.49, 0.93], "Hf197": [1.24, -0.09, 4.13], "Ge72": [-2.46, 1.34, -3.45], "O115": [0.83, -3.1, 3.39]}}], "higher_forms_with_the_passivant": {"charge 0": {"r²SCAN": [{"eV_higher": 0.68, "net_spin_moment_mu_B": 0, "new_bonds_angstrom": {"Ge83–Cl216": 2.2, "Ge86–O120": 1.88, "O116–Hf188": 2.4}, "broken_bonds_angstrom": {"Ge78–Ge86": 3.11, "O98–Hf139": 2.95, "O120–Hf205": 3.25, "Hf126–O175": 2.97}}]}}, "charges_tried_and_not_held_with_the_passivant": {"r²SCAN": {"+1": "a hole lay in the stack's own filled states, wholly or in part"}}, "run_times": ["r²SCAN relaxation in our DFT code, 12 runs (214 to 215 atoms): 172 to 713 s each on 16 vCPUs (AMD EPYC, Intel Xeon).", "search of the defect's forms with the learned potential PET-MAD, 3 runs (214 to 215 atoms): 178 to 189 s each on 16 vCPUs (AMD EPYC, Intel Xeon).", "r²SCAN single point with a search for lower states in our DFT code, 4 runs (214 to 215 atoms): 225 to 448 s each on 32 vCPUs (AMD EPYC, Intel Xeon).", "r²SCAN rough single points on the proposed forms in our DFT code, 3 runs (214 to 215 atoms): 121 to 304 s each on 16 vCPUs (AMD EPYC, AMD EPYC 9755, Intel Xeon).", "HSE06 relaxation in our DFT code (215 atoms): 27 s on one H200.", "HSE06 single point with a search for lower states in our DFT code, 4 runs (214 to 215 atoms): 59 to 64 s each on one H200.", "HSE06 relaxation in our DFT code, 3 runs (214 atoms): 591 to 1,274 s each on 32 vCPUs (Intel Xeon).", "r²SCAN relaxation in our DFT code, 7 runs (215 atoms): 14 to 38 s each on one H100.", "relaxations with a learned potential, and not DFT, 3 runs (215 atoms): 6 to 13 s each on one shared H100.", "r²SCAN single point with a search for lower states in our DFT code, 2 runs (215 atoms): 19 to 20 s each on one H100.", "HSE06 relaxation in our DFT code, 2 runs (215 atoms): 23 to 28 s each on one H100.", "HSE06 single point with a search for lower states in our DFT code, 2 runs (215 atoms): 71 to 72 s each on one H100.", "HISS single point with a search for lower states in our DFT code, 4 runs (214 to 215 atoms): 76 to 97 s each on one H200.", "TASK single point with a search for lower states in our DFT code, 4 runs (214 to 215 atoms): 187 to 608 s each on 32 vCPUs (AMD EPYC, Intel Xeon).", "HISS single point with a search for lower states in our DFT code, 2 runs (215 atoms): 87 to 89 s each on one H100.", "TASK single point with a search for lower states in our DFT code, 2 runs (215 atoms): 20 s each on one H100."]}